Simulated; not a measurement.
{"series": "Capture at the levels of Ge_Si–O_C in 4H-SiC", "what_changes": "the charge", "about": "These values are gathered from the members' own records, and the series may have further members that aren't given here. A pair of members is compared in the methods that have both. The methods disagree on it if two put it in opposite orders, each by more than any stated margin, and it's otherwise too close to tell if one is within that margin. Signs are counted likewise. A percentage is null where the mean size is within the margin. Agreement between methods doesn't show that they're right.", "quantities": [{"quantity": "the level above the valence band, in eV", "methods_and_checks": ["DFT, in supercells of 120 to 224 sites, with the screened hybrid HSE06, r²SCAN with 1/ε∞ of exact exchange (DD-r²SCAN), the middle-range hybrid HISS and plain r²SCAN. Each has its own band edges and its own curves, along the line between the two charges' minima. A small v is a vacancy. HSE06's levels passed their lab check, missing 55 measured ones, mostly in Si, Ge and GaN, by 0.13 eV on average (10% of the gap), while HISS's and r²SCAN's failed it. HSE06's differences within a host missed by 0.14 eV, nearly their own mean size, its only three in oxides were about 0.4 eV too shallow, and no gate oxide or silicon nitride was checked."], "members": [{"member": "(+2/+1)", "note": "It lies on the hexagonal site of C and the quasi-cubic site of Si. Its own record has further notes.", "HSE06": 1.85, "DD-r²SCAN": 1.93, "HISS": 2.16, "r²SCAN": 1.42}, {"member": "(+1/0)", "note": "It lies on the hexagonal site of Si and the quasi-cubic site of C. Its own record has further notes.", "HSE06": 2.17, "DD-r²SCAN": 2.33, "HISS": 2.55, "r²SCAN": 1.78}], "agreement": {"margin": 0.03, "all methods": {"on_each_member's_sign": {"disagree": 0}, "on_each_pair's_order": {"disagree": 0}}, "DD-r²SCAN against HSE06": {"on_each_member's_sign": {"disagree": 0}, "on_each_pair's_order": {"disagree": 0}, "mean_difference": 0.12, "mean_absolute_difference_as_percent_of_the_mean_size": 6.0, "mean_absolute_difference_in_changes_between_members_as_percent_of_their_mean_size": 25.0}, "HISS against HSE06": {"on_each_member's_sign": {"disagree": 0}, "on_each_pair's_order": {"disagree": 0}, "mean_difference": 0.345, "mean_absolute_difference_as_percent_of_the_mean_size": 17.2, "mean_absolute_difference_in_changes_between_members_as_percent_of_their_mean_size": 21.9}, "r²SCAN against HSE06": {"on_each_member's_sign": {"disagree": 0}, "on_each_pair's_order": {"disagree": 0}, "mean_difference": -0.41, "mean_absolute_difference_as_percent_of_the_mean_size": 20.4, "mean_absolute_difference_in_changes_between_members_as_percent_of_their_mean_size": 12.5}}}, {"quantity": "the mean of the two charges' relaxation energies, in eV", "methods_and_checks": ["DFT, in supercells of 120 to 224 sites, with the screened hybrid HSE06, r²SCAN with 1/ε∞ of exact exchange (DD-r²SCAN), the middle-range hybrid HISS and plain r²SCAN. Each has its own band edges and its own curves, along the line between the two charges' minima. A small v is a vacancy. These missed their lab check: 20 in HSE06, mostly in GaN, were too large by 0.17 eV on average (53% of their mean), as an offset and not a factor, though changes within a host were good to 28%."], "members": [{"member": "(+2/+1)", "note": "It lies on the hexagonal site of C and the quasi-cubic site of Si. Its own record has further notes.", "HSE06": 0.6, "DD-r²SCAN": 0.69, "HISS": 0.72, "r²SCAN": 0.6}, {"member": "(+1/0)", "note": "It lies on the hexagonal site of Si and the quasi-cubic site of C. Its own record has further notes.", "HSE06": 0.93, "DD-r²SCAN": 0.97, "HISS": 1.08, "r²SCAN": 0.86}], "agreement": {"margin": 0.03, "all methods": {"on_each_member's_sign": {"disagree": 0}, "on_each_pair's_order": {"disagree": 0}}, "DD-r²SCAN against HSE06": {"on_each_member's_sign": {"disagree": 0}, "on_each_pair's_order": {"disagree": 0}, "mean_difference": 0.065, "mean_absolute_difference_as_percent_of_the_mean_size": 8.5, "mean_absolute_difference_in_changes_between_members_as_percent_of_their_mean_size": 15.2}, "HISS against HSE06": {"on_each_member's_sign": {"disagree": 0}, "on_each_pair's_order": {"disagree": 0}, "mean_difference": 0.135, "mean_absolute_difference_as_percent_of_the_mean_size": 17.6, "mean_absolute_difference_in_changes_between_members_as_percent_of_their_mean_size": 9.1}, "r²SCAN against HSE06": {"on_each_member's_sign": {"disagree": 0}, "on_each_pair's_order": {"disagree": 0}, "mean_difference": -0.035, "mean_absolute_difference_as_percent_of_the_mean_size": 4.6, "mean_absolute_difference_in_changes_between_members_as_percent_of_their_mean_size": 21.2}}}, {"quantity": "the classical barrier to capturing a hole, in eV, where the level is in the gap and the curves give one under 2.5", "methods_and_checks": ["DFT, in supercells of 120 to 224 sites, with the screened hybrid HSE06, r²SCAN with 1/ε∞ of exact exchange (DD-r²SCAN), the middle-range hybrid HISS and plain r²SCAN. Each has its own band edges and its own curves, along the line between the two charges' minima. A small v is a vacancy. These missed their lab check: half of 16 in HSE06 were 0.12 to 2.3 eV where the measured activation energy is under 0.09, so a high one doesn't show that the real capture is slow."], "members": [{"member": "(+2/+1)", "note": "It lies on the hexagonal site of C and the quasi-cubic site of Si. Its own record has further notes."}, {"member": "(+1/0)", "note": "It lies on the hexagonal site of Si and the quasi-cubic site of C. Its own record has further notes. HSE06's, DD-r²SCAN's and r²SCAN's rest on an extended curve.", "r²SCAN": 0.06}]}]}